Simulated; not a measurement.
{"formula": "CsRb3Cl4", "space_group": "Pm-3m", "property": "orbital make-up of the electronic states", "method": {"name": "r²SCAN+rVV10, with Löwdin's projections of the states", "program": "our DFT code", "known_error": "In our tests on 61 crystals, our DFT code and VASP agreed within 0.05 eV on a centre and 1 point on a share nine times in ten, but another choice of orbitals often changes a share by 10 to 60% of itself, and typically moves a centre by 0.1 eV, or by 0.3 for an early metal's d and 0.7 for a metal's p."}, "notes": ["Our DFT code projects the states on free atoms' orbitals, made orthogonal by Löwdin's method, and our own script averages over energy, so counts and shares are approximate.", "A shell's centre is the mean energy of the middle 80% of its filled states, over all its element's atoms, and its marks are the means around their 10% and 90% points. Its count includes its share of the bonds, so a formally empty shell has one too.", "Energies are from the valence-band top, and states are counted down to −17 eV. A shell may have gaps between its marks, so its centre is a mean and needn't be a level. Weight in a distant band can pull a mark far out, and the centre too.", "The shares of the highest filled and the lowest empty state are means over any states that are degenerate with them. Those within 0.3 eV can differ, since a flatter band nearby can outweigh that state.", "The empty d shell of Cs isn't projected on, so the other atoms' shares take in part of that weight.", "These states are calculated without spin–orbit coupling, which would split Cs 5p and Rb 4p.", "The remaining notes are on the crystal's structure and ground state.", "The gap of a halide in r²SCAN+rVV10 is typically 25 to 35% too narrow, by our tests."], "caution": "Some of these results are doubtful; see the notes after them.", "structure": {"cell": {"a": 6.662}, "sites": [["Cs", "1a", 0, 0, 0], ["Rb", "3c", 0, 0.5, 0.5], ["Cl", "1b", 0.5, 0.5, 0.5], ["Cl", "3d", 0.5, 0, 0]], "relaxed_in": "r²SCAN+rVV10", "starting_structure": "a calculated one from the Open Quantum Materials Database"}, "values": {"filled_shells": {"Cs 5p": {"electrons_per_atom": 6.0, "centre_eV": -5.61, "lower_mark_eV": -5.7, "upper_mark_eV": -5.0}, "Rb 4p": {"electrons_per_atom": 6.0, "centre_eV": -8.5, "lower_mark_eV": -8.6, "upper_mark_eV": -8.5}, "Cl 3p": {"electrons_per_atom": 5.8, "centre_eV": -0.49, "lower_mark_eV": -0.8, "upper_mark_eV": -0.2}}, "shares_within_0.3_eV_of_the_valence_band_top_percent": {"Cl 3p": 94, "the rest": 6}, "shares_within_0.3_eV_of_the_conduction_band_bottom_percent": {"Cl 3p": 1, "the rest": 99}, "shares_of_the_highest_filled_state_percent": {"Cl 3p": 93, "the rest": 7}, "shares_of_the_lowest_empty_state_percent": {"the rest": 100}}, "ground_state": {"method": "r²SCAN+rVV10", "program": "our DFT code", "energy_above_hull_meV_per_atom": 26, "magnetic_order": "none"}, "notes_on_the_results": {"notes": ["The highest energy at which Cs 5p holds most of the states is −5.44 eV, and the next band begins 4.40 eV above that. The highest energy at which Rb 4p holds most of the states is −8.39 eV, and the next band begins 2.60 eV above that.", "The rest of the states lies in shells that aren't named, such as most elements' outer s, or in no orbital, as between the atoms. At the conduction-band bottom it is so large that the named shells are a poor description. Most metals' empty p shells aren't projected on, so their neighbours' counts and shares take in part of that weight.", "The remaining notes are on the crystal's structure and ground state.", "The crystal's relaxation began in space group Pm with 8 atoms in the primitive cell, and ended within 0.03 Å of the higher symmetry of space group Pm-3m.", "Another structure of this formula, one from Alexandria in space group Cmmm, lies 6 meV per atom below the crystal."]}, "run_times": {"this_property": ["Our DFT code, r²SCAN+rVV10 single point with density of states (8 atoms, 4×4×4 k-mesh, 9×9×9 k-mesh for the density of states): 60 s on 16 vCPUs (Intel Xeon)."]}}